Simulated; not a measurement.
{"series": "Selective deposition: a molecule's loss from a layer of each inhibitor on amorphous WO₃ with 4.1 OH per nm² (a model of tungsten's native oxide), by H₂ [hydrogen]", "what_changes": "the inhibitor", "about": "These values are gathered from the members' own records, and the series may have further members that aren't given here. A pair of members is compared in the methods that have both. The methods disagree on it if two put it in opposite orders, each by more than any stated margin, and it's otherwise too close to tell if one is within that margin. Signs are counted likewise. A percentage is null where the mean size is within the margin. Agreement between methods doesn't show that they're right.", "quantities": [{"quantity": "the energy of the fastest reaction's top, from the reactants, in eV", "methods_and_checks": ["Each member is the first loss from one small, full layer, of a molecule from its better-held half (or of the nearest pairs, for a disulfide). A molecule's going back as it came is left out of the losses by heat. Which sorts were searched depends on what lies near those molecules, such as a proton of the face's, so a difference between members may be their packings' doing. A lower path, or another reaction altogether, may exist. Plane-wave PAW DFT on slabs in the DFT code. Learned potentials proposed the structures, r²SCAN+rVV10 converged them, and any other method is a single point on those. Energies have no zero-point terms. The fastest of the searched reactions is taken for each member, by transition-state theory at 250 °C and 10 Pa, so its sort can change along the series. No rate can exceed the gas's collisions with a site. A star marks what is bound to the surface, and an amorphous face is one small patch, whose sites may not be typical. A product can fall back until its by-product leaves, or until a further step uses it up, which is assumed to take a second. An H atom that splits off an arriving molecule on a metal is assumed not to return. This method's transition states missed our check against measurements: r²SCAN+rVV10 put 18 of 19, mostly of small molecules on silicon and metals, lower against the gas than experiments do, and was off by 0.38 eV on average (76% of their mean size, or 3.7 decades in a rate at 250 °C), and rev-vdW-DF2 by 0.30 eV (59%). A second check judged r²SCAN+rVV10's mean errors by pass marks that we fixed beforehand. Its measurements are mostly of small molecules, and its desorptions mostly of weakly bound ones, near 200 K. The 55 free-energy barriers to desorption from metals were 22% off, mostly too high, which passes, but is no better than guessing one value for all (rev-vdW-DF2 was 30% off, mostly too low, and misses). Without Au and Ag r²SCAN+rVV10's error is 32%, which would miss. The 31 on bare oxides and graphite were 18% off, which passes (rev-vdW-DF2 was 29% off, and misses). The 20 prefactors of desorption were 1.5 decades off, mostly too high, which only just passes, but is no better than guessing one value for all. The 16 free-energy barriers to a first reaction on metals were 26% off, mostly too low, which misses (rev-vdW-DF2 was 26% off, mostly too low, and misses). The 14 free-energy barriers to a layer's decomposition on metals were 51% off, mostly too high, which misses, and is no better than guessing one value for all (rev-vdW-DF2 was 50% off, and misses). The worst was four times too high, in a perfect layer that left its fragments no free site, and 3 more layers gave no value. The 10 chances that a precursor reacts at a collision were 4.2 decades off, too high in 8, which misses, and is no better than guessing one value for all (rev-vdW-DF2 was 4.0 decades off, too high in 8, and misses). About half of those references are our estimates from the dose that saturates a face, whereas the calculation is for its best site. The 12 chances that H₂ or CH₄ reacts at a collision with a metal were 1.6 decades off, too high in 12, which passes (rev-vdW-DF2 was 1.0 decades off, too high in 10, and passes). The 43 full layers' densities were 27% off, which misses. On metals the outcome was right for 42 of 43 molecules that react on heating, and 18 of 27 that leave whole, which misses. Another 5 of its slowest cases hadn't ended. No rate was checked for a precursor of Mo, Ru or Hf, on a native oxide, or for any precursor on a layer. These are calculated steps on ideal slabs, and no forecast of whether or where a film grows, even where the methods agree. A rule that we built on such steps called 22 of 50 published cases of selective deposition rightly (44%), where always saying “no selectivity” gets 25."], "members": [{"member": "AcOH [acetic acid]", "note": "C₂H₃O₂* + H₂ → AcOH + H*. Its top is no saddle, but a structure on the way that stands in for one, so it's rough. An estimate of a top's vibrations is raised by 0.15 eV at 500 K, which is the median excess of the calculated ones in like losses. D3's coefficients for W switch near these structures, by a step of about 0.13 eV for each such atom, so HSE06-D3(BJ)'s values are less sure. The layer is crowded, in that its weakest molecule gains 0.4 eV less than a lone one in r²SCAN+rVV10. Any one molecule's loss can relieve that, so a fast loss may only thin the layer.", "r²SCAN+rVV10": 0.92, "rev-vdW-DF2": 0.98, "optB88-vdW": 1.03, "HSE06-D3(BJ)": 0.9, "ωB97M-V": 1.07}, {"member": "BuPO₃H₂ [butylphosphonic acid]", "note": "C₄H₁₀O₃P* + H₂ → BuPO₃H₂ + H*. Another proposed path, which might be lower, came to nothing in DFT. In r²SCAN+rVV10 its products lie 0.40 eV above that top, which can matter more to its rate. D3's coefficients for W switch near these structures, by a step of about 0.13 eV for each such atom, so HSE06-D3(BJ)'s values are less sure.", "r²SCAN+rVV10": 2.11, "rev-vdW-DF2": 2.08, "optB88-vdW": 2.14, "HSE06-D3(BJ)": 2.1, "ωB97M-V": 2.35}, {"member": "BuSH [butanethiol]", "note": "C₄H₉S* + H₂ → BuSH + H*. D3's coefficients for W switch near these structures, by a step of about 0.13 eV for each such atom, so HSE06-D3(BJ)'s values are less sure. The layer is crowded, in that its weakest molecule gains 0.5 eV less than a lone one in r²SCAN+rVV10. Any one molecule's loss can relieve that, so a fast loss may only thin the layer.", "r²SCAN+rVV10": 1.39, "rev-vdW-DF2": 1.41, "optB88-vdW": 1.45, "HSE06-D3(BJ)": 1.28}, {"member": "EtOH [ethanol]", "note": "C₂H₅O* + H₂ → EtOH + H*. D3's coefficients for W switch near these structures, by a step of about 0.13 eV for each such atom, so HSE06-D3(BJ)'s values are less sure. The layer is crowded, in that its weakest molecule gains 0.4 eV less than a lone one in r²SCAN+rVV10. Any one molecule's loss can relieve that, so a fast loss may only thin the layer.", "r²SCAN+rVV10": 1.88, "rev-vdW-DF2": 1.85, "optB88-vdW": 1.92, "HSE06-D3(BJ)": 1.88, "ωB97M-V": 2.03}, {"member": "Si(nPr)(OMe)₃ [trimethoxy(propyl)silane]", "note": "C₅H₁₃O₃Si* + H₂ → C₅H₁₄O₃Si + H*. In r²SCAN+rVV10 its products lie 0.24 eV above that top, which can matter more to its rate. D3's coefficients for W switch near these structures, by a step of about 0.13 eV for each such atom, so HSE06-D3(BJ)'s values are less sure. The layer is crowded, in that its weakest molecule gains 0.3 eV less than a lone one in r²SCAN+rVV10. Any one molecule's loss can relieve that, so a fast loss may only thin the layer.", "r²SCAN+rVV10": 2.03, "rev-vdW-DF2": 1.98, "optB88-vdW": 2.03, "HSE06-D3(BJ)": 2.0, "ωB97M-V": 2.2}, {"member": "SiMe₃(NMe₂) [(dimethylamino)trimethylsilane]", "note": "C₃H₉Si* + H₂ → C₃H₁₀Si + H*. A stretch of its way has no located saddle, and a higher one may lie there. D3's coefficients for W switch near these structures, by a step of about 0.13 eV for each such atom, so HSE06-D3(BJ)'s values are less sure. The layer is crowded, in that its weakest molecule gains 0.7 eV less than a lone one in r²SCAN+rVV10. Any one molecule's loss can relieve that, so a fast loss may only thin the layer.", "r²SCAN+rVV10": 2.24, "rev-vdW-DF2": 2.15, "optB88-vdW": 2.18, "HSE06-D3(BJ)": 2.21, "ωB97M-V": 2.23}, {"member": "hexyne [3-hexyne]", "note": "C₆H₁₁O* + H₂ → C₆H₁₂O + H*. D3's coefficients for W switch near these structures, by a step of about 0.13 eV for each such atom, so HSE06-D3(BJ)'s values are less sure. The layer is crowded, in that its weakest molecule gains 0.4 eV less than a lone one in r²SCAN+rVV10. Any one molecule's loss can relieve that, so a fast loss may only thin the layer. The C₆H₁₂O that leaves is the enol. The ketone wasn't searched, and may leave sooner.", "r²SCAN+rVV10": 2.26, "rev-vdW-DF2": 2.22, "optB88-vdW": 2.28, "HSE06-D3(BJ)": 2.21}], "agreement": {"margin": 0.03, "all methods": {"on_each_member's_sign": {"agree": 7, "disagree": 0}, "on_each_pair's_order": {"agree": 18, "disagree": 1, "too_close_to_tell": 2}}, "rev-vdW-DF2 against r²SCAN+rVV10": {"on_each_member's_sign": {"agree": 7, "disagree": 0}, "on_each_pair's_order": {"agree": 20, "disagree": 0, "too_close_to_tell": 1}, "mean_difference": -0.0229, "mean_absolute_difference_as_percent_of_the_mean_size": 2.5, "mean_absolute_difference_in_changes_between_members_as_percent_of_their_mean_size": 10.1}, "optB88-vdW against r²SCAN+rVV10": {"on_each_member's_sign": {"agree": 7, "disagree": 0}, "on_each_pair's_order": {"agree": 20, "disagree": 0, "too_close_to_tell": 1}, "mean_difference": 0.0286, "mean_absolute_difference_as_percent_of_the_mean_size": 2.5, "mean_absolute_difference_in_changes_between_members_as_percent_of_their_mean_size": 10.9}, "HSE06-D3(BJ) against r²SCAN+rVV10": {"on_each_member's_sign": {"agree": 7, "disagree": 0}, "on_each_pair's_order": {"agree": 20, "disagree": 0, "too_close_to_tell": 1}, "mean_difference": -0.0357, "mean_absolute_difference_as_percent_of_the_mean_size": 1.9, "mean_absolute_difference_in_changes_between_members_as_percent_of_their_mean_size": 7.1}, "ωB97M-V against r²SCAN+rVV10": {"on_each_member's_sign": {"agree": 5, "disagree": 0}, "on_each_pair's_order": {"agree": 8, "disagree": 1, "too_close_to_tell": 1}, "mean_difference": 0.14, "mean_absolute_difference_as_percent_of_the_mean_size": 7.8, "mean_absolute_difference_in_changes_between_members_as_percent_of_their_mean_size": 18.1}}}, {"quantity": "the fastest reaction's barrier from the bound molecule, in eV", "methods_and_checks": ["Each member is the first loss from one small, full layer, of a molecule from its better-held half (or of the nearest pairs, for a disulfide). A molecule's going back as it came is left out of the losses by heat. Which sorts were searched depends on what lies near those molecules, such as a proton of the face's, so a difference between members may be their packings' doing. A lower path, or another reaction altogether, may exist. Plane-wave PAW DFT on slabs in the DFT code. Learned potentials proposed the structures, r²SCAN+rVV10 converged them, and any other method is a single point on those. Energies have no zero-point terms. The fastest of the searched reactions is taken for each member, by transition-state theory at 250 °C and 10 Pa, so its sort can change along the series. No rate can exceed the gas's collisions with a site. A star marks what is bound to the surface, and an amorphous face is one small patch, whose sites may not be typical. A product can fall back until its by-product leaves, or until a further step uses it up, which is assumed to take a second. An H atom that splits off an arriving molecule on a metal is assumed not to return. This method's transition states missed our check against measurements: r²SCAN+rVV10 put 18 of 19, mostly of small molecules on silicon and metals, lower against the gas than experiments do, and was off by 0.38 eV on average (76% of their mean size, or 3.7 decades in a rate at 250 °C), and rev-vdW-DF2 by 0.30 eV (59%). A second check judged r²SCAN+rVV10's mean errors by pass marks that we fixed beforehand. Its measurements are mostly of small molecules, and its desorptions mostly of weakly bound ones, near 200 K. The 55 free-energy barriers to desorption from metals were 22% off, mostly too high, which passes, but is no better than guessing one value for all (rev-vdW-DF2 was 30% off, mostly too low, and misses). Without Au and Ag r²SCAN+rVV10's error is 32%, which would miss. The 31 on bare oxides and graphite were 18% off, which passes (rev-vdW-DF2 was 29% off, and misses). The 20 prefactors of desorption were 1.5 decades off, mostly too high, which only just passes, but is no better than guessing one value for all. The 16 free-energy barriers to a first reaction on metals were 26% off, mostly too low, which misses (rev-vdW-DF2 was 26% off, mostly too low, and misses). The 14 free-energy barriers to a layer's decomposition on metals were 51% off, mostly too high, which misses, and is no better than guessing one value for all (rev-vdW-DF2 was 50% off, and misses). The worst was four times too high, in a perfect layer that left its fragments no free site, and 3 more layers gave no value. The 10 chances that a precursor reacts at a collision were 4.2 decades off, too high in 8, which misses, and is no better than guessing one value for all (rev-vdW-DF2 was 4.0 decades off, too high in 8, and misses). About half of those references are our estimates from the dose that saturates a face, whereas the calculation is for its best site. The 12 chances that H₂ or CH₄ reacts at a collision with a metal were 1.6 decades off, too high in 12, which passes (rev-vdW-DF2 was 1.0 decades off, too high in 10, and passes). The 43 full layers' densities were 27% off, which misses. On metals the outcome was right for 42 of 43 molecules that react on heating, and 18 of 27 that leave whole, which misses. Another 5 of its slowest cases hadn't ended. No rate was checked for a precursor of Mo, Ru or Hf, on a native oxide, or for any precursor on a layer. These are calculated steps on ideal slabs, and no forecast of whether or where a film grows, even where the methods agree. A rule that we built on such steps called 22 of 50 published cases of selective deposition rightly (44%), where always saying “no selectivity” gets 25."], "members": [{"member": "AcOH [acetic acid]", "note": "C₂H₃O₂* + H₂ → AcOH + H*. Its top is no saddle, but a structure on the way that stands in for one, so it's rough. An estimate of a top's vibrations is raised by 0.15 eV at 500 K, which is the median excess of the calculated ones in like losses. D3's coefficients for W switch near these structures, by a step of about 0.13 eV for each such atom, so HSE06-D3(BJ)'s values are less sure. The layer is crowded, in that its weakest molecule gains 0.4 eV less than a lone one in r²SCAN+rVV10. Any one molecule's loss can relieve that, so a fast loss may only thin the layer.", "r²SCAN+rVV10": 1.03, "rev-vdW-DF2": 1.1, "optB88-vdW": 1.19, "HSE06-D3(BJ)": 1.02, "ωB97M-V": 1.2}, {"member": "BuPO₃H₂ [butylphosphonic acid]", "note": "C₄H₁₀O₃P* + H₂ → BuPO₃H₂ + H*. Another proposed path, which might be lower, came to nothing in DFT. In r²SCAN+rVV10 its products lie 0.40 eV above that top, which can matter more to its rate. D3's coefficients for W switch near these structures, by a step of about 0.13 eV for each such atom, so HSE06-D3(BJ)'s values are less sure.", "r²SCAN+rVV10": 2.2, "rev-vdW-DF2": 2.17, "optB88-vdW": 2.27, "HSE06-D3(BJ)": 2.19, "ωB97M-V": 2.47}, {"member": "EtOH [ethanol]", "note": "C₂H₅O* + H₂ → EtOH + H*. D3's coefficients for W switch near these structures, by a step of about 0.13 eV for each such atom, so HSE06-D3(BJ)'s values are less sure. The layer is crowded, in that its weakest molecule gains 0.4 eV less than a lone one in r²SCAN+rVV10. Any one molecule's loss can relieve that, so a fast loss may only thin the layer.", "r²SCAN+rVV10": 1.97, "rev-vdW-DF2": 1.95, "optB88-vdW": 2.06, "HSE06-D3(BJ)": 2.0, "ωB97M-V": 2.14}, {"member": "Si(nPr)(OMe)₃ [trimethoxy(propyl)silane]", "note": "C₅H₁₃O₃Si* + H₂ → C₅H₁₄O₃Si + H*. In r²SCAN+rVV10 its products lie 0.24 eV above that top, which can matter more to its rate. D3's coefficients for W switch near these structures, by a step of about 0.13 eV for each such atom, so HSE06-D3(BJ)'s values are less sure. The layer is crowded, in that its weakest molecule gains 0.3 eV less than a lone one in r²SCAN+rVV10. Any one molecule's loss can relieve that, so a fast loss may only thin the layer.", "r²SCAN+rVV10": 2.09, "rev-vdW-DF2": 2.04, "optB88-vdW": 2.11, "HSE06-D3(BJ)": 2.07, "ωB97M-V": 2.27}, {"member": "SiMe₃(NMe₂) [(dimethylamino)trimethylsilane]", "note": "C₃H₉Si* + H₂ → C₃H₁₀Si + H*. A stretch of its way has no located saddle, and a higher one may lie there. D3's coefficients for W switch near these structures, by a step of about 0.13 eV for each such atom, so HSE06-D3(BJ)'s values are less sure. The layer is crowded, in that its weakest molecule gains 0.7 eV less than a lone one in r²SCAN+rVV10. Any one molecule's loss can relieve that, so a fast loss may only thin the layer.", "r²SCAN+rVV10": 2.31, "rev-vdW-DF2": 2.23, "optB88-vdW": 2.29, "HSE06-D3(BJ)": 2.31, "ωB97M-V": 2.33}, {"member": "hexyne [3-hexyne]", "note": "C₆H₁₁O* + H₂ → C₆H₁₂O + H*. D3's coefficients for W switch near these structures, by a step of about 0.13 eV for each such atom, so HSE06-D3(BJ)'s values are less sure. The layer is crowded, in that its weakest molecule gains 0.4 eV less than a lone one in r²SCAN+rVV10. Any one molecule's loss can relieve that, so a fast loss may only thin the layer. The C₆H₁₂O that leaves is the enol. The ketone wasn't searched, and may leave sooner.", "r²SCAN+rVV10": 2.32, "rev-vdW-DF2": 2.26, "optB88-vdW": 2.36, "HSE06-D3(BJ)": 2.25}], "agreement": {"margin": 0.03, "all methods": {"on_each_member's_sign": {"agree": 6, "disagree": 0}, "on_each_pair's_order": {"agree": 13, "disagree": 2}}, "rev-vdW-DF2 against r²SCAN+rVV10": {"on_each_member's_sign": {"agree": 6, "disagree": 0}, "on_each_pair's_order": {"agree": 14, "disagree": 0, "too_close_to_tell": 1}, "mean_difference": -0.0283, "mean_absolute_difference_as_percent_of_the_mean_size": 2.6, "mean_absolute_difference_in_changes_between_members_as_percent_of_their_mean_size": 11.7}, "optB88-vdW against r²SCAN+rVV10": {"on_each_member's_sign": {"agree": 6, "disagree": 0}, "on_each_pair's_order": {"agree": 13, "disagree": 0, "too_close_to_tell": 2}, "mean_difference": 0.06, "mean_absolute_difference_as_percent_of_the_mean_size": 3.4, "mean_absolute_difference_in_changes_between_members_as_percent_of_their_mean_size": 15.0}, "HSE06-D3(BJ) against r²SCAN+rVV10": {"on_each_member's_sign": {"agree": 6, "disagree": 0}, "on_each_pair's_order": {"agree": 14, "disagree": 0, "too_close_to_tell": 1}, "mean_difference": -0.0133, "mean_absolute_difference_as_percent_of_the_mean_size": 1.2, "mean_absolute_difference_in_changes_between_members_as_percent_of_their_mean_size": 7.4}, "ωB97M-V against r²SCAN+rVV10": {"on_each_member's_sign": {"agree": 5, "disagree": 0}, "on_each_pair's_order": {"agree": 9, "disagree": 1}, "mean_difference": 0.162, "mean_absolute_difference_as_percent_of_the_mean_size": 8.4, "mean_absolute_difference_in_changes_between_members_as_percent_of_their_mean_size": 18.3}}}, {"quantity": "the fastest reaction's effective free-energy barrier G at 250 °C and 10 Pa, in eV, such that its rate for a site is (kT/h) exp(−G/kT)", "methods_and_checks": ["Each member is the first loss from one small, full layer, of a molecule from its better-held half (or of the nearest pairs, for a disulfide). A molecule's going back as it came is left out of the losses by heat. Which sorts were searched depends on what lies near those molecules, such as a proton of the face's, so a difference between members may be their packings' doing. A lower path, or another reaction altogether, may exist. Plane-wave PAW DFT on slabs in the DFT code. Learned potentials proposed the structures, r²SCAN+rVV10 converged them, and any other method is a single point on those. Energies have no zero-point terms. The fastest of the searched reactions is taken for each member, by transition-state theory at 250 °C and 10 Pa, so its sort can change along the series. No rate can exceed the gas's collisions with a site. A star marks what is bound to the surface, and an amorphous face is one small patch, whose sites may not be typical. A product can fall back until its by-product leaves, or until a further step uses it up, which is assumed to take a second. An H atom that splits off an arriving molecule on a metal is assumed not to return. This method's transition states missed our check against measurements: r²SCAN+rVV10 put 18 of 19, mostly of small molecules on silicon and metals, lower against the gas than experiments do, and was off by 0.38 eV on average (76% of their mean size, or 3.7 decades in a rate at 250 °C), and rev-vdW-DF2 by 0.30 eV (59%). A second check judged r²SCAN+rVV10's mean errors by pass marks that we fixed beforehand. Its measurements are mostly of small molecules, and its desorptions mostly of weakly bound ones, near 200 K. The 55 free-energy barriers to desorption from metals were 22% off, mostly too high, which passes, but is no better than guessing one value for all (rev-vdW-DF2 was 30% off, mostly too low, and misses). Without Au and Ag r²SCAN+rVV10's error is 32%, which would miss. The 31 on bare oxides and graphite were 18% off, which passes (rev-vdW-DF2 was 29% off, and misses). The 20 prefactors of desorption were 1.5 decades off, mostly too high, which only just passes, but is no better than guessing one value for all. The 16 free-energy barriers to a first reaction on metals were 26% off, mostly too low, which misses (rev-vdW-DF2 was 26% off, mostly too low, and misses). The 14 free-energy barriers to a layer's decomposition on metals were 51% off, mostly too high, which misses, and is no better than guessing one value for all (rev-vdW-DF2 was 50% off, and misses). The worst was four times too high, in a perfect layer that left its fragments no free site, and 3 more layers gave no value. The 10 chances that a precursor reacts at a collision were 4.2 decades off, too high in 8, which misses, and is no better than guessing one value for all (rev-vdW-DF2 was 4.0 decades off, too high in 8, and misses). About half of those references are our estimates from the dose that saturates a face, whereas the calculation is for its best site. The 12 chances that H₂ or CH₄ reacts at a collision with a metal were 1.6 decades off, too high in 12, which passes (rev-vdW-DF2 was 1.0 decades off, too high in 10, and passes). The 43 full layers' densities were 27% off, which misses. On metals the outcome was right for 42 of 43 molecules that react on heating, and 18 of 27 that leave whole, which misses. Another 5 of its slowest cases hadn't ended. No rate was checked for a precursor of Mo, Ru or Hf, on a native oxide, or for any precursor on a layer. These are calculated steps on ideal slabs, and no forecast of whether or where a film grows, even where the methods agree. A rule that we built on such steps called 22 of 50 published cases of selective deposition rightly (44%), where always saying “no selectivity” gets 25."], "members": [{"member": "AcOH [acetic acid]", "note": "C₂H₃O₂* + H₂ → AcOH + H*. Its top is no saddle, but a structure on the way that stands in for one, so it's rough. An estimate of a top's vibrations is raised by 0.15 eV at 500 K, which is the median excess of the calculated ones in like losses. In r²SCAN+rVV10 that rate is 10^-6.8 s⁻¹. D3's coefficients for W switch near these structures, by a step of about 0.13 eV for each such atom, so HSE06-D3(BJ)'s values are less sure. The layer is crowded, in that its weakest molecule gains 0.4 eV less than a lone one in r²SCAN+rVV10. Any one molecule's loss can relieve that, so a fast loss may only thin the layer.", "r²SCAN+rVV10": 2.06, "rev-vdW-DF2": 2.12, "optB88-vdW": 2.17, "HSE06-D3(BJ)": 2.04, "ωB97M-V": 2.21}, {"member": "BuPO₃H₂ [butylphosphonic acid]", "note": "C₄H₁₀O₃P* + H₂ → BuPO₃H₂ + H*. Another proposed path, which might be lower, came to nothing in DFT. In r²SCAN+rVV10 its products lie 0.40 eV above that top, which can matter more to its rate. In r²SCAN+rVV10 that rate is 10^-18.6 s⁻¹. D3's coefficients for W switch near these structures, by a step of about 0.13 eV for each such atom, so HSE06-D3(BJ)'s values are less sure.", "r²SCAN+rVV10": 3.28, "rev-vdW-DF2": 3.25, "optB88-vdW": 3.31, "HSE06-D3(BJ)": 3.28, "ωB97M-V": 3.53}, {"member": "BuSH [butanethiol]", "note": "C₄H₉S* + H₂ → BuSH + H*. In r²SCAN+rVV10 that rate is 10^-11.4 s⁻¹. D3's coefficients for W switch near these structures, by a step of about 0.13 eV for each such atom, so HSE06-D3(BJ)'s values are less sure. The layer is crowded, in that its weakest molecule gains 0.5 eV less than a lone one in r²SCAN+rVV10. Any one molecule's loss can relieve that, so a fast loss may only thin the layer.", "r²SCAN+rVV10": 2.54, "rev-vdW-DF2": 2.56, "optB88-vdW": 2.6, "HSE06-D3(BJ)": 2.43}, {"member": "EtOH [ethanol]", "note": "C₂H₅O* + H₂ → EtOH + H*. In r²SCAN+rVV10 that rate is 10^-16.2 s⁻¹. D3's coefficients for W switch near these structures, by a step of about 0.13 eV for each such atom, so HSE06-D3(BJ)'s values are less sure. The layer is crowded, in that its weakest molecule gains 0.4 eV less than a lone one in r²SCAN+rVV10. Any one molecule's loss can relieve that, so a fast loss may only thin the layer.", "r²SCAN+rVV10": 3.04, "rev-vdW-DF2": 3.01, "optB88-vdW": 3.08, "HSE06-D3(BJ)": 3.03, "ωB97M-V": 3.18}, {"member": "Si(nPr)(OMe)₃ [trimethoxy(propyl)silane]", "note": "C₅H₁₃O₃Si* + H₂ → C₅H₁₄O₃Si + H*. In r²SCAN+rVV10 its products lie 0.24 eV above that top, which can matter more to its rate. In r²SCAN+rVV10 that rate is 10^-17.6 s⁻¹. D3's coefficients for W switch near these structures, by a step of about 0.13 eV for each such atom, so HSE06-D3(BJ)'s values are less sure. The layer is crowded, in that its weakest molecule gains 0.3 eV less than a lone one in r²SCAN+rVV10. Any one molecule's loss can relieve that, so a fast loss may only thin the layer.", "r²SCAN+rVV10": 3.18, "rev-vdW-DF2": 3.13, "optB88-vdW": 3.18, "HSE06-D3(BJ)": 3.15, "ωB97M-V": 3.35}, {"member": "SiMe₃(NMe₂) [(dimethylamino)trimethylsilane]", "note": "C₃H₉Si* + H₂ → C₃H₁₀Si + H*. A stretch of its way has no located saddle, and a higher one may lie there. In r²SCAN+rVV10 that rate is 10^-19.2 s⁻¹. D3's coefficients for W switch near these structures, by a step of about 0.13 eV for each such atom, so HSE06-D3(BJ)'s values are less sure. The layer is crowded, in that its weakest molecule gains 0.7 eV less than a lone one in r²SCAN+rVV10. Any one molecule's loss can relieve that, so a fast loss may only thin the layer.", "r²SCAN+rVV10": 3.34, "rev-vdW-DF2": 3.26, "optB88-vdW": 3.29, "HSE06-D3(BJ)": 3.32, "ωB97M-V": 3.34}, {"member": "hexyne [3-hexyne]", "note": "C₆H₁₁O* + H₂ → C₆H₁₂O + H*. In r²SCAN+rVV10 that rate is 10^-19.6 s⁻¹. D3's coefficients for W switch near these structures, by a step of about 0.13 eV for each such atom, so HSE06-D3(BJ)'s values are less sure. The layer is crowded, in that its weakest molecule gains 0.4 eV less than a lone one in r²SCAN+rVV10. Any one molecule's loss can relieve that, so a fast loss may only thin the layer. The C₆H₁₂O that leaves is the enol. The ketone wasn't searched, and may leave sooner.", "r²SCAN+rVV10": 3.39, "rev-vdW-DF2": 3.35, "optB88-vdW": 3.41, "HSE06-D3(BJ)": 3.35}], "agreement": {"margin": 0.05, "all methods": {"on_each_member's_sign": {"agree": 7, "disagree": 0}, "on_each_pair's_order": {"agree": 18, "disagree": 1, "too_close_to_tell": 2}}, "rev-vdW-DF2 against r²SCAN+rVV10": {"on_each_member's_sign": {"agree": 7, "disagree": 0}, "on_each_pair's_order": {"agree": 19, "disagree": 0, "too_close_to_tell": 2}, "mean_difference": -0.0214, "mean_absolute_difference_as_percent_of_the_mean_size": 1.5, "mean_absolute_difference_in_changes_between_members_as_percent_of_their_mean_size": 9.8}, "optB88-vdW against r²SCAN+rVV10": {"on_each_member's_sign": {"agree": 7, "disagree": 0}, "on_each_pair's_order": {"agree": 19, "disagree": 0, "too_close_to_tell": 2}, "mean_difference": 0.03, "mean_absolute_difference_as_percent_of_the_mean_size": 1.5, "mean_absolute_difference_in_changes_between_members_as_percent_of_their_mean_size": 10.6}, "HSE06-D3(BJ) against r²SCAN+rVV10": {"on_each_member's_sign": {"agree": 7, "disagree": 0}, "on_each_pair's_order": {"agree": 19, "disagree": 0, "too_close_to_tell": 2}, "mean_difference": -0.0329, "mean_absolute_difference_as_percent_of_the_mean_size": 1.1, "mean_absolute_difference_in_changes_between_members_as_percent_of_their_mean_size": 6.9}, "ωB97M-V against r²SCAN+rVV10": {"on_each_member's_sign": {"agree": 5, "disagree": 0}, "on_each_pair's_order": {"agree": 8, "disagree": 1, "too_close_to_tell": 1}, "mean_difference": 0.142, "mean_absolute_difference_as_percent_of_the_mean_size": 4.8, "mean_absolute_difference_in_changes_between_members_as_percent_of_their_mean_size": 18.9}}}]}